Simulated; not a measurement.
{"formula": "PbCo(SO4)2", "space_group": "C2/m", "property": "magnetic ground state among collinear orders", "method": {"name": "r²SCAN+U (U = 2.3 eV on Co)", "program": "dft", "known_error": "On oxides and halides with a U in our tests, it told rightly whether a magnet has a net moment or is an antiferromagnet in 158 of 184, missed measured ordered moments by 0.3 μB on average, and gave an order to 10 of 11 that really have none. Its competing phases and elements may have used any of our builds. Put on one zero, their energies agreed within 0.13 meV per atom in nine of ten, but about one magnetic run in fifty ended in another state."}, "notes": ["The moments are spins alone, and a site's is that within a sphere whose radius is about 0.4 of its atom's shortest bond.", "The values with spin–orbit coupling rest on a further run, with no atom moved and the spins started along c. All the others leave it out.", "In our tests on oxides, the gap in r²SCAN with a U missed measured ones by 0.5 eV on average, and was about as often too wide as too narrow."], "caution": "Some of these results are doubtful; see the notes after them.", "values": {"magnetic_order": "antiferromagnetic", "kind_of_order_is_decided_in_this_method": true, "net_moment_μB_per_formula_unit": 0.0, "site_moments_μB": {"Co": [2.64, -2.64]}, "with_spin_orbit": {"sizes_of_spin_moments_μB": {"Co": 2.63}}, "without_it_on_the_same_k_points": {"sizes_of_spin_moments_μB": {"Co": 2.64}}, "list_of_orders": [{"order": "the ground state's order (spins opposed in half of the Co–Co pairs at 4.85 Å and none at 7.47 Å)", "energy_meV_per_magnetic_atom": -1.6}, {"order": "spins opposed in half of the Co–Co pairs at 4.85 Å and all at 7.47 Å", "energy_meV_per_magnetic_atom": -1.6}, {"order": "spins opposed in none of the Co–Co pairs at 4.85 Å and all at 7.47 Å", "energy_meV_per_magnetic_atom": 0.0}, {"order": "parallel spins", "energy_meV_per_magnetic_atom": 0}, {"order": "spins opposed in all of the Co–Co pairs at 4.85 Å and all at 7.47 Å", "energy_meV_per_magnetic_atom": 0.0}]}, "structure": {"cell": {"a": 8.149, "b": 5.247, "c": 7.468, "beta": 93.25}, "sites": [["Pb", "2a", 0, 0, 0], ["Co", "2c", 0, 0, 0.5], ["S", "4i", 0.3705, 0, 0.719], ["O", "4i", 0.2459, 0, 0.5723], ["O", "4i", 0.3045, 0, 0.8998], ["O", "8j", 0.0232, 0.2687, 0.2932]], "relaxed_in": "r²SCAN+U (U = 2.3 eV on Co)", "starting_structure": "a calculated one from the Alexandria database"}, "ground_state": {"method": "r²SCAN+U", "program": "dft", "energy_above_hull_meV_per_atom": 10}, "notes_on_the_results": {"notes": ["By their coarse meshes of k-points, the list's energies can be several meV off.", "Spins are opposed in half of the Co–Co pairs at 4.85 Å and in all at 5.25 Å. The spins form alternating (110) layers, 4.4 Å apart.", "This is the lowest state found from seven collinear starts. The list's distances and energies, per Co, are from rougher runs with fewer k-points, on the structure relaxed from parallel spins. With the full k-points, and relaxed only where that promised a gain, this state lies 1.6 meV per Co below parallel spins. Relaxing this order promised next to no gain, so its structure is the one to which the parallel start relaxed. The list leaves out further states, from +0.1 up.", "The electrons with a U may settle in several states, and this is the lowest that a search found in this cell."]}}